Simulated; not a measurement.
{"formula": "CaCo2(P2O7)2", "space_group": "P1", "property": "refractive index and optical absorption", "method": {"name": "r²SCAN+U by independent particles, moved to HSE06's gap, without excitons, local fields, phonons or spin–orbit coupling", "program": "dft", "known_error": "We have no test on magnets, and in our tests on 54 other crystals with direct gaps over 1.2 eV, it missed the refractive index measured below the gap by 3% on average."}, "notes": ["The onsets share the error of HSE06's gap. In our tests on 44 magnetic insulators of 3d metals, HSE06 missed the measured gap, mostly an edge of absorption, by 0.7 eV on average, and was usually too wide.", "The remaining notes are on the crystal's structure and ground state.", "In our tests on oxides, the gap in r²SCAN with a U missed measured ones by 0.5 eV on average, and was about as often too wide as too narrow.", "r²SCAN+U can choose the wrong magnetic order, or give one to a crystal that really has none."], "caution": "Some of these results are doubtful; see the notes after them.", "structure": {"cell": {"a": 6.343, "b": 6.25, "c": 6.965, "alpha": 65.37, "beta": 86.14, "gamma": 81.7}, "sites": [["Ca", "1a", 0.0619, -0.0719, 0.0887], ["Co", "1a", 0.217, 0.2032, 0.3992], ["Co", "1a", 0.516, 0.3559, 0.9697], ["P", "1a", 0.0019, 0.486, 0.9307], ["P", "1a", 0.2705, 0.6196, 0.5316], ["P", "1a", 0.4827, 0.9333, 0.824], ["P", "1a", 0.7379, 0.0659, 0.4154], ["O", "1a", 0.0748, 0.5933, 0.6907], ["O", "1a", 0.1985, 0.3164, 0.058], ["O", "1a", 0.2155, 0.52, 0.3764], ["O", "1a", 0.2652, 0.8855, 0.3949], ["O", "1a", 0.2708, 0.0621, 0.7134], ["O", "1a", 0.4702, 0.4988, 0.6566], ["O", "1a", 0.4617, 0.6731, 0.9603], ["O", "1a", 0.5372, 0.2279, 0.297], ["O", "1a", 0.5398, 0.0475, 0.9656], ["O", "1a", 0.662, 0.943, 0.6563], ["O", "1a", 0.8134, 0.8773, 0.341], ["O", "1a", 0.8373, 0.3243, 0.9463], ["O", "1a", 0.9136, 0.2076, 0.4192], ["O", "1a", 0.9303, 0.6832, -0.0064]], "relaxed_in": "r²SCAN+U (U = 2.3 eV on Co)", "starting_structure": "a calculated one from the Materials Project"}, "values": {"refractive_index_at_long_wavelengths": 1.86, "electronic_permittivity": 3.46, "refractive_index_at_589_nm": 2.02, "refractive_index_at_589_nm_by_polarisation": {"at 28° from c": 1.84, "at 41° from a": 2.02, "at 29° from b": 2.2}, "birefringence_at_long_wavelengths": 0.205, "birefringence_at_589_nm": 0.367, "abbe_number": null, "onset_of_direct_absorption_at_1_per_μm_eV": 2.51, "onset_above_band_gap_eV": 0.0, "onset_of_direct_absorption_at_10_per_μm_eV": 2.56, "direct_absorption_at_589_nm_per_μm": 0, "efficiency_of_an_ideal_solar_cell_0.5_μm_thick_by_direct_absorption_percent": 12.3}, "ground_state": {"method": "r²SCAN+U", "program": "dft", "energy_above_hull_meV_per_atom": 49, "magnetic_order": "antiferromagnetic"}, "notes_on_the_results": {"notes": ["Every transition is moved up by 1.28 eV, which makes the least direct gap 2.51 eV, as in HSE06. That is also its band gap.", "The transition across r²SCAN+U's least direct gap is weak: its Kane energy 2|p|²/m is 0.04 eV, as a mean over polarisations. No transition at that point up to 3.0 eV higher has a mean Kane energy of 1 eV. But absorption is strong just above that gap, so the transition across the least direct gap doesn't describe the edge.", "The polarisations' onsets lie close together: their spread, from where one reaches 1 per μm to where all do, is 0.02 eV.", "Up to 10 eV, the mean ε₂, smoothed, has peaks of 2.0 at 2.6 eV, 2.0 at 3.4 eV, 1.6 at 4.4 eV and 1.4 at 5.0 eV.", "The mean index rises by 0.6006 from 656 to 486 nm, for an Abbe number of 1.7, which doesn't count, since the crystal absorbs at or near those wavelengths.", "Sunlight (AM1.5G) offers 6.1 mA/cm² above the band gap of 2.51 eV, of which a film 500 nm thick on a mirror, with no reflection at its front, absorbs 6.1. With only the radiative loss of a perfect absorber with that gap, a film's efficiency would be 12.3%. That is as uncertain as the absorption near the edge.", "The shift exceeds the gap that it corrects, so the strength of the absorption near the edge is uncertain. Where that absorption is strong, the index is uncertain too, even at long wavelengths. In a magnet one shift for all transitions is crude, and those within an ion's own shell, which colour many such crystals, are missing.", "The remaining notes are on the crystal's structure and ground state.", "The crystal's relaxation moved far from the starting structure.", "In r²SCAN+U, a start with all its Co switched from high to low spin relaxes to about 268 meV per switched Co above the ground state. A start with 1 of a cell's 2 Co atoms switched from high to low spin relaxes to about 268 meV per switched Co above the ground state, with its net moment held. Any remaining spins were started parallel, so each figure includes whatever that costs against their best order. The balance between spin states depends strongly on the U, so the real crystal may be in another."]}, "run_times": {"this_property": ["HSE06 single point with band energies (42 atoms, 18 k-points, bands at 7 k-points, spin-polarised): 5.5 min on 16 vCPUs (AMD EPYC).", "r²SCAN+U single point with independent-particle optics, 2 runs (42 atoms, 90 k-points, spin-polarised): 4.9 min (1 k-point for the optics, 82 empty bands) and 44 min (143 empty bands) on 16 vCPUs (AMD EPYC).", "Together these used 15 vCPU-hours."]}}